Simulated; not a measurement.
{"formula": "Pt5Cu6Zn", "space_group": "Immm", "property": "relaxed structure and formation energy", "method": {"name": "r²SCAN", "program": "our DFT code", "known_error": "On alloys and other crystals with few anions or none in our tests, it missed measured formation enthalpies by 0.05 eV per atom and volumes by 1.5% on average. Its competing phases and elements may have used any of our builds. Put on one zero, their energies agreed within 0.13 meV per atom in nine of ten, but about one magnetic run in fifty ended in another state."}, "notes": ["A learned potential took the relaxation's first steps, and DFT finished it. No distortion of lower symmetry was looked for, except any that an order of spins or orbitals brings, so the crystal may be unstable against one.", "The values with spin–orbit coupling rest on a further run, with no atom moved. All the others leave it out. In our tests on six compounds, our DFT code and VASP differed by 0.01 eV per atom on average in the coupling's effect on the formation energy.", "The hull is built from a list of measured and predicted phases of these elements, in the same method. Most of those were relaxed by a learned potential and then loosely by DFT, which in a few left the potential's cell as it was.", "In our tests the cohesive energies of 22 transition metals missed by 0.4 eV per atom on average, and a compound carries its elements' errors in proportion.", "The states at the Fermi level are averaged over about 0.1 eV.", "A label such as Pt1 counts that element's sites, in the structure's order.", "The formation energy is relative to fcc Pt, fcc Cu and hcp Zn.", "Our list of phases has no other structure of this formula, so none was compared."], "structure": {"cell": {"a": 3.828, "b": 7.277, "c": 11.475}, "sites": [["Pt", "2a", 0, 0, 0], ["Pt", "4i", 0, 0, 0.3434], ["Pt", "4j", 0.5, 0, 0.1691], ["Cu", "4h", 0, 0.2543, 0.5], ["Cu", "8l", 0, 0.2483, 0.1677], ["Zn", "2d", 0.5, 0, 0.5]], "relaxed_in": "r²SCAN", "before_relaxation": {"source": "a calculated one from the Alexandria database", "space_group": "Immm", "cell": {"a": 3.868, "b": 7.396, "c": 11.553}, "sites": [["Pt", "2a", 0, 0, 0], ["Pt", "4i", 0, 0, 0.3433], ["Pt", "4j", 0.5, 0, 0.1693], ["Cu", "4h", 0, 0.2549, 0.5], ["Cu", "8l", 0, 0.2481, 0.1678], ["Zn", "2d", 0.5, 0, 0.5]]}}, "values": {"formation_energy_eV_per_atom": -0.221, "energy_above_hull_meV_per_atom": 31, "cohesive_energy_eV_per_atom": 4.66, "band_gap_eV": 0.0, "states_at_fermi_level_per_eV_per_atom": 0.36, "unenhanced_sommerfeld_coefficient_mJ_per_K2_per_mol_of_atoms": 0.85, "density_g_per_cm3": 14.78, "volume_Å3_per_atom": 13.32, "magnetic_order": "none", "formation_energy_with_spin_orbit_eV_per_atom": -0.206, "band_gap_with_spin_orbit_eV": 0.0, "states_at_fermi_level_with_spin_orbit_per_eV_per_atom": 0.41, "dimensions_of_bonding": 3, "is_polar": false, "nearest_neighbours_Å": {"Pt–Cu": 2.58, "Pt–Zn": 2.63}, "neighbours": {"Pt1": "8 Cu (4 at 2.62 and 4 at 2.64 Å) and 4 Pt at 2.73 Å [cuboctahedron]", "Pt2": "8 Cu (2 at 2.58, 4 at 2.65 and 2 at 2.71 Å), 2 Zn at 2.63 Å and 2 Pt at 2.77 Å [cuboctahedron]", "Pt3": "8 Cu (2 at 2.62, 4 at 2.63 and 2 at 2.64 Å) and 4 Pt (2 at 2.73 and 2 at 2.77 Å) [cuboctahedron]", "Cu1": "6 Pt (2 at 2.58, 2 at 2.62 and 2 at 2.64 Å), 2 Zn at 2.66 Å and 4 Cu at 2.71 Å [cuboctahedron]", "Cu2": "7 Pt at 2.62 to 2.71 Å, 1 Zn at 2.66 Å and 4 Cu (2 at 2.69 and 2 at 2.71 Å) [cuboctahedron]", "Zn": "4 Pt at 2.63 Å and 8 Cu at 2.66 Å [cuboctahedron]"}, "shortest_distances_of_other_pairs_Å": {"Zn–Zn": 3.83}, "lowest_mixture_of_other_formulas": [{"formula": "PtCu", "space_group": "R-3m", "share_of_atoms": 0.444, "formation_energy_eV_per_atom": -0.184, "structure_is_from": "the Materials Project"}, {"formula": "PtCu3", "space_group": "Pm-3m", "share_of_atoms": 0.333, "formation_energy_eV_per_atom": -0.158, "structure_is_from": "the Materials Project"}, {"formula": "Pt4CuZn3", "space_group": "I4/mmm", "share_of_atoms": 0.222, "formation_energy_eV_per_atom": -0.532, "structure_is_from": "Alexandria"}], "energy_above_that_mixture_meV_per_atom": 31}, "notes_on_the_results": {"notes": ["No lower state came from starting with parallel spins."]}, "run_times": {"relaxation_and_ground_state": ["The learned potential PET-MAD, first guess at the structure, which DFT may not use (12 atoms): 13 s on 4 vCPUs (Intel Xeon).", "Our DFT code, r²SCAN single point, 5 runs (12 atoms): from 14 s (189 k-points, light settings) to 36 s (540 k-points) on 4 vCPUs, summing to 1.9 min.", "Our DFT code, r²SCAN relaxation, 2 runs (12 atoms): 10 s (288 k-points, 5 steps) and 20 s (540 k-points, 4 steps) on 16 vCPUs (AMD EPYC).", "Our DFT code, r²SCAN single point with band energies (12 atoms, 300 k-points, bands at 233 k-points): 11 s on 16 vCPUs (AMD EPYC).", "Our DFT code, r²SCAN single point with density of states (12 atoms, 135 k-points, 1,080-point k-mesh for the density of states): 14 s on 16 vCPUs (AMD EPYC).", "Our DFT code, r²SCAN+SOC single point with density of states (12 atoms, 135 k-points, 1,080-point k-mesh for the density of states): 38 s on 16 vCPUs (AMD EPYC).", "Together these used 33 vCPU-minutes."]}}